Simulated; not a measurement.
{"series": "A free film of a compound in the phase polar orthorhombic (Pca2₁) with (010) faces, 8 layers of cations thick, at its crystal's own lattice, with 2 × (O replaced by 2 F) on each face of the cell", "what_changes": "the compound", "about": "These values are gathered from the members' own records, and the series may have further members that aren't given here. A pair of members is compared in the methods that have both. The methods disagree on it if two put it in opposite orders, each by more than any stated margin, and it's otherwise too close to tell if one is within that margin. Signs are counted likewise. A percentage is null where the mean size is within the margin. Agreement between methods doesn't show that they're right.", "quantities": [{"quantity": "the mean surface energy of its two faces, against free HF and H2O at 0 K, in J/m²", "methods_and_checks": ["Single points, in VASP unless another code is named, on r²SCAN+rVV10 structures that the learned potential PET-MAD searched, at 0 K with static nuclei. One-shot HSE06 is HSE06's energy and levels on r²SCAN+rVV10's orbitals, without self-consistency. It hasn't been checked against measurements. A search with twice the effort, from another seed, found a lower form, by over 0.02 J/m², in 3 of 34 films with an ending or moved ions that keep their phase. The largest gain was 0.09 J/m², or 8% of their mean surface energy. The records give the forms so found, but a film with no such start may have missed as much."], "members": [{"member": "HfO2", "note": "It lies on another cut of the crystal than the one that breaks the fewest bonds, on which it ended higher or left its phase. Like films may lie on either cut, and a difference between them can be mainly due to that. The bare film that its change counts from lies on another cut of the crystal, so that change includes rearranging the film from one cut to the other. The bare film that its change counts from is only metastable, 0.14 J/m² over one that has left the phase, in r²SCAN+rVV10.", "r²SCAN+rVV10": -1.321, "r²SCAN": -1.475, "PBEsol": -1.221, "LDA": -1.383, "one-shot HSE06": -1.317, "HSE06": -1.32}, {"member": "ZrO2", "note": "It lies on another cut of the crystal than the one that breaks the fewest bonds, on which it ended higher or left its phase. Like films may lie on either cut, and a difference between them can be mainly due to that. The bare film that its change counts from lies on another cut of the crystal, so that change includes rearranging the film from one cut to the other. The bare film that its change counts from is only metastable, 0.12 J/m² over one that has left the phase, in r²SCAN+rVV10.", "r²SCAN+rVV10": -1.31, "r²SCAN": -1.45, "PBEsol": -1.202, "LDA": -1.357, "one-shot HSE06": -1.308, "HSE06": -1.313}, {"member": "Hf0.5Zr0.5O2", "note": "It lies on another cut of the crystal than the one that breaks the fewest bonds, on which it ended higher or left its phase. Like films may lie on either cut, and a difference between them can be mainly due to that. The bare film that its change counts from lies on another cut of the crystal, so that change includes rearranging the film from one cut to the other. The bare film that its change counts from is only metastable, 0.12 J/m² over one that has left the phase, in r²SCAN+rVV10.", "r²SCAN+rVV10": -1.316, "r²SCAN": -1.463, "PBEsol": -1.212, "LDA": -1.369, "one-shot HSE06": -1.313, "HSE06": -1.317}], "agreement": {"margin": 0.02, "all methods": {"on_each_member's_sign": {"agree": 3, "disagree": 0}, "on_each_pair's_order": {"agree": 0, "disagree": 0, "too_close_to_tell": 3}}, "r²SCAN against r²SCAN+rVV10": {"on_each_member's_sign": {"agree": 3, "disagree": 0}, "on_each_pair's_order": {"agree": 0, "disagree": 0, "too_close_to_tell": 3}, "mean_difference": -0.147, "mean_absolute_difference_as_percent_of_the_mean_size": 11.2, "mean_absolute_difference_in_changes_between_members_as_percent_of_their_mean_size": null}, "PBEsol against r²SCAN+rVV10": {"on_each_member's_sign": {"agree": 3, "disagree": 0}, "on_each_pair's_order": {"agree": 0, "disagree": 0, "too_close_to_tell": 3}, "mean_difference": 0.104, "mean_absolute_difference_as_percent_of_the_mean_size": 7.9, "mean_absolute_difference_in_changes_between_members_as_percent_of_their_mean_size": null}, "LDA against r²SCAN+rVV10": {"on_each_member's_sign": {"agree": 3, "disagree": 0}, "on_each_pair's_order": {"agree": 0, "disagree": 0, "too_close_to_tell": 3}, "mean_difference": -0.054, "mean_absolute_difference_as_percent_of_the_mean_size": 4.1, "mean_absolute_difference_in_changes_between_members_as_percent_of_their_mean_size": null}, "one-shot HSE06 against r²SCAN+rVV10": {"on_each_member's_sign": {"agree": 3, "disagree": 0}, "on_each_pair's_order": {"agree": 0, "disagree": 0, "too_close_to_tell": 3}, "mean_difference": 0.003, "mean_absolute_difference_as_percent_of_the_mean_size": 0.2, "mean_absolute_difference_in_changes_between_members_as_percent_of_their_mean_size": null}, "HSE06 against r²SCAN+rVV10": {"on_each_member's_sign": {"agree": 3, "disagree": 0}, "on_each_pair's_order": {"agree": 0, "disagree": 0, "too_close_to_tell": 3}, "mean_difference": -0.001, "mean_absolute_difference_as_percent_of_the_mean_size": 0.1, "mean_absolute_difference_in_changes_between_members_as_percent_of_their_mean_size": null}}}, {"quantity": "the film's energy over the compound's usual crystal, against free HF and H2O at 0 K, in meV per cation", "methods_and_checks": ["Single points, in VASP unless another code is named, on r²SCAN+rVV10 structures that the learned potential PET-MAD searched, at 0 K with static nuclei. One-shot HSE06 is HSE06's energy and levels on r²SCAN+rVV10's orbitals, without self-consistency. It hasn't been checked against measurements. A search with twice the effort, from another seed, found a lower form, by over 0.02 J/m², in 3 of 34 films with an ending or moved ions that keep their phase. The largest gain was 0.09 J/m², or 8% of their mean surface energy. The records give the forms so found, but a film with no such start may have missed as much."], "members": [{"member": "HfO2", "note": "It lies on another cut of the crystal than the one that breaks the fewest bonds, on which it ended higher or left its phase. Like films may lie on either cut, and a difference between them can be mainly due to that. The bare film that its change counts from lies on another cut of the crystal, so that change includes rearranging the film from one cut to the other. The bare film that its change counts from is only metastable, 0.14 J/m² over one that has left the phase, in r²SCAN+rVV10.", "r²SCAN+rVV10": -226.6, "r²SCAN": -241.3, "PBEsol": -190.7, "LDA": -235.5, "one-shot HSE06": -198.7, "HSE06": -198.6}, {"member": "ZrO2", "note": "It lies on another cut of the crystal than the one that breaks the fewest bonds, on which it ended higher or left its phase. Like films may lie on either cut, and a difference between them can be mainly due to that. The bare film that its change counts from lies on another cut of the crystal, so that change includes rearranging the film from one cut to the other. The bare film that its change counts from is only metastable, 0.12 J/m² over one that has left the phase, in r²SCAN+rVV10.", "r²SCAN+rVV10": -239.3, "r²SCAN": -253.5, "PBEsol": -199.2, "LDA": -243.7, "one-shot HSE06": -211.2, "HSE06": -212.0}, {"member": "Hf0.5Zr0.5O2", "note": "It lies on another cut of the crystal than the one that breaks the fewest bonds, on which it ended higher or left its phase. Like films may lie on either cut, and a difference between them can be mainly due to that. The bare film that its change counts from lies on another cut of the crystal, so that change includes rearranging the film from one cut to the other. The bare film that its change counts from is only metastable, 0.12 J/m² over one that has left the phase, in r²SCAN+rVV10.", "r²SCAN+rVV10": -234.1, "r²SCAN": -248.7, "PBEsol": -195.9, "LDA": -240.4, "one-shot HSE06": -206.1, "HSE06": -206.4}], "agreement": {"margin": 3.0, "all methods": {"on_each_member's_sign": {"agree": 3, "disagree": 0}, "on_each_pair's_order": {"agree": 3, "disagree": 0}}, "r²SCAN against r²SCAN+rVV10": {"on_each_member's_sign": {"agree": 3, "disagree": 0}, "on_each_pair's_order": {"agree": 3, "disagree": 0}, "mean_difference": -14.5, "mean_absolute_difference_as_percent_of_the_mean_size": 6.2, "mean_absolute_difference_in_changes_between_members_as_percent_of_their_mean_size": 3.9}, "PBEsol against r²SCAN+rVV10": {"on_each_member's_sign": {"agree": 3, "disagree": 0}, "on_each_pair's_order": {"agree": 3, "disagree": 0}, "mean_difference": 38.1, "mean_absolute_difference_as_percent_of_the_mean_size": 16.3, "mean_absolute_difference_in_changes_between_members_as_percent_of_their_mean_size": 33.1}, "LDA against r²SCAN+rVV10": {"on_each_member's_sign": {"agree": 3, "disagree": 0}, "on_each_pair's_order": {"agree": 3, "disagree": 0}, "mean_difference": -6.53, "mean_absolute_difference_as_percent_of_the_mean_size": 2.8, "mean_absolute_difference_in_changes_between_members_as_percent_of_their_mean_size": 35.4}, "one-shot HSE06 against r²SCAN+rVV10": {"on_each_member's_sign": {"agree": 3, "disagree": 0}, "on_each_pair's_order": {"agree": 3, "disagree": 0}, "mean_difference": 28.0, "mean_absolute_difference_as_percent_of_the_mean_size": 12.0, "mean_absolute_difference_in_changes_between_members_as_percent_of_their_mean_size": 1.6}, "HSE06 against r²SCAN+rVV10": {"on_each_member's_sign": {"agree": 3, "disagree": 0}, "on_each_pair's_order": {"agree": 3, "disagree": 0}, "mean_difference": 27.7, "mean_absolute_difference_as_percent_of_the_mean_size": 11.9, "mean_absolute_difference_in_changes_between_members_as_percent_of_their_mean_size": 5.5}}}, {"quantity": "the film's gap, in eV", "methods_and_checks": ["Single points, in VASP unless another code is named, on r²SCAN+rVV10 structures that the learned potential PET-MAD searched, at 0 K with static nuclei. One-shot HSE06 is HSE06's energy and levels on r²SCAN+rVV10's orbitals, without self-consistency. The crystals' ionisation energies in HSE06, one-shot or self-consistent, against 9 from photoemission on oxides and GaN: 7% off on average (our mark is 10%), and 3 are too large in size; the changes between them are 71% off (mark 50%), and 24 of 27 go the right way. This missed our marks. A search with twice the effort, from another seed, found a lower form, by over 0.02 J/m², in 3 of 34 films with an ending or moved ions that keep their phase. The largest gain was 0.09 J/m², or 8% of their mean surface energy. The records give the forms so found, but a film with no such start may have missed as much. One-shot gaps are wider than self-consistent ones by 10% in TiO2, 32% in CeO2, and within 5% of them in our other compounds that had both."], "members": [{"member": "HfO2", "note": "It lies on another cut of the crystal than the one that breaks the fewest bonds, on which it ended higher or left its phase. Like films may lie on either cut, and a difference between them can be mainly due to that. The bare film that its change counts from lies on another cut of the crystal, so that change includes rearranging the film from one cut to the other. The bare film that its change counts from is only metastable, 0.14 J/m² over one that has left the phase, in r²SCAN+rVV10.", "r²SCAN+rVV10": 5.04, "one-shot HSE06": 6.31, "HSE06": 6.22}, {"member": "ZrO2", "note": "It lies on another cut of the crystal than the one that breaks the fewest bonds, on which it ended higher or left its phase. Like films may lie on either cut, and a difference between them can be mainly due to that. The bare film that its change counts from lies on another cut of the crystal, so that change includes rearranging the film from one cut to the other. The bare film that its change counts from is only metastable, 0.12 J/m² over one that has left the phase, in r²SCAN+rVV10.", "r²SCAN+rVV10": 4.43, "one-shot HSE06": 5.68, "HSE06": 5.57}, {"member": "Hf0.5Zr0.5O2", "note": "It lies on another cut of the crystal than the one that breaks the fewest bonds, on which it ended higher or left its phase. Like films may lie on either cut, and a difference between them can be mainly due to that. The bare film that its change counts from lies on another cut of the crystal, so that change includes rearranging the film from one cut to the other. The bare film that its change counts from is only metastable, 0.12 J/m² over one that has left the phase, in r²SCAN+rVV10.", "r²SCAN+rVV10": 4.59, "one-shot HSE06": 5.83, "HSE06": 5.74}], "agreement": {"margin": 0.05, "all methods": {"on_each_member's_sign": {"agree": 3, "disagree": 0}, "on_each_pair's_order": {"agree": 3, "disagree": 0}}, "one-shot HSE06 against r²SCAN+rVV10": {"on_each_member's_sign": {"agree": 3, "disagree": 0}, "on_each_pair's_order": {"agree": 3, "disagree": 0}, "mean_difference": 1.25, "mean_absolute_difference_as_percent_of_the_mean_size": 26.7, "mean_absolute_difference_in_changes_between_members_as_percent_of_their_mean_size": 4.9}, "HSE06 against r²SCAN+rVV10": {"on_each_member's_sign": {"agree": 3, "disagree": 0}, "on_each_pair's_order": {"agree": 3, "disagree": 0}, "mean_difference": 1.16, "mean_absolute_difference_as_percent_of_the_mean_size": 24.7, "mean_absolute_difference_in_changes_between_members_as_percent_of_their_mean_size": 6.6}}}, {"quantity": "the crystal's ionisation energy through the film's faces, as their mean, in eV", "methods_and_checks": ["Single points, in VASP unless another code is named, on r²SCAN+rVV10 structures that the learned potential PET-MAD searched, at 0 K with static nuclei. One-shot HSE06 is HSE06's energy and levels on r²SCAN+rVV10's orbitals, without self-consistency. The crystals' ionisation energies in HSE06, one-shot or self-consistent, against 9 from photoemission on oxides and GaN: 7% off on average (our mark is 10%), and 3 are too large in size; the changes between them are 71% off (mark 50%), and 24 of 27 go the right way. This missed our marks. A search with twice the effort, from another seed, found a lower form, by over 0.02 J/m², in 3 of 34 films with an ending or moved ions that keep their phase. The largest gain was 0.09 J/m², or 8% of their mean surface energy. The records give the forms so found, but a film with no such start may have missed as much. One-shot gaps are wider than self-consistent ones by 10% in TiO2, 32% in CeO2, and within 5% of them in our other compounds that had both."], "members": [{"member": "HfO2", "note": "It lies on another cut of the crystal than the one that breaks the fewest bonds, on which it ended higher or left its phase. Like films may lie on either cut, and a difference between them can be mainly due to that. The bare film that its change counts from lies on another cut of the crystal, so that change includes rearranging the film from one cut to the other. The bare film that its change counts from is only metastable, 0.14 J/m² over one that has left the phase, in r²SCAN+rVV10.", "r²SCAN+rVV10": 8.04, "one-shot HSE06": 8.79, "HSE06": 8.85}, {"member": "ZrO2", "note": "It lies on another cut of the crystal than the one that breaks the fewest bonds, on which it ended higher or left its phase. Like films may lie on either cut, and a difference between them can be mainly due to that. The bare film that its change counts from lies on another cut of the crystal, so that change includes rearranging the film from one cut to the other. The bare film that its change counts from is only metastable, 0.12 J/m² over one that has left the phase, in r²SCAN+rVV10.", "r²SCAN+rVV10": 8.09, "one-shot HSE06": 8.84, "HSE06": 8.88}, {"member": "Hf0.5Zr0.5O2", "note": "It lies on another cut of the crystal than the one that breaks the fewest bonds, on which it ended higher or left its phase. Like films may lie on either cut, and a difference between them can be mainly due to that. The bare film that its change counts from lies on another cut of the crystal, so that change includes rearranging the film from one cut to the other. The bare film that its change counts from is only metastable, 0.12 J/m² over one that has left the phase, in r²SCAN+rVV10.", "r²SCAN+rVV10": 8.06, "one-shot HSE06": 8.81, "HSE06": 8.86}], "agreement": {"margin": 0.05, "all methods": {"on_each_member's_sign": {"agree": 3, "disagree": 0}, "on_each_pair's_order": {"agree": 0, "disagree": 0, "too_close_to_tell": 3}}, "one-shot HSE06 against r²SCAN+rVV10": {"on_each_member's_sign": {"agree": 3, "disagree": 0}, "on_each_pair's_order": {"agree": 0, "disagree": 0, "too_close_to_tell": 3}, "mean_difference": 0.75, "mean_absolute_difference_as_percent_of_the_mean_size": 9.3, "mean_absolute_difference_in_changes_between_members_as_percent_of_their_mean_size": null}, "HSE06 against r²SCAN+rVV10": {"on_each_member's_sign": {"agree": 3, "disagree": 0}, "on_each_pair's_order": {"agree": 0, "disagree": 0, "too_close_to_tell": 3}, "mean_difference": 0.8, "mean_absolute_difference_as_percent_of_the_mean_size": 9.9, "mean_absolute_difference_in_changes_between_members_as_percent_of_their_mean_size": null}}}, {"quantity": "the energy of the change from the bare film, against free HF and H2O at 0 K, in eV for each (O replaced by 2 F)", "methods_and_checks": ["Single points, in VASP unless another code is named, on r²SCAN+rVV10 structures that the learned potential PET-MAD searched, at 0 K with static nuclei. One-shot HSE06 is HSE06's energy and levels on r²SCAN+rVV10's orbitals, without self-consistency. It hasn't been checked against measurements. A search with twice the effort, from another seed, found a lower form, by over 0.02 J/m², in 3 of 34 films with an ending or moved ions that keep their phase. The largest gain was 0.09 J/m², or 8% of their mean surface energy. The records give the forms so found, but a film with no such start may have missed as much."], "members": [{"member": "HfO2", "note": "It lies on another cut of the crystal than the one that breaks the fewest bonds, on which it ended higher or left its phase. Like films may lie on either cut, and a difference between them can be mainly due to that. The bare film that its change counts from lies on another cut of the crystal, so that change includes rearranging the film from one cut to the other. The bare film that its change counts from is only metastable, 0.14 J/m² over one that has left the phase, in r²SCAN+rVV10.", "r²SCAN+rVV10": -2.999, "r²SCAN": -2.92, "PBEsol": -2.576, "LDA": -2.888, "one-shot HSE06": -2.67, "HSE06": -2.667}, {"member": "ZrO2", "note": "It lies on another cut of the crystal than the one that breaks the fewest bonds, on which it ended higher or left its phase. Like films may lie on either cut, and a difference between them can be mainly due to that. The bare film that its change counts from lies on another cut of the crystal, so that change includes rearranging the film from one cut to the other. The bare film that its change counts from is only metastable, 0.12 J/m² over one that has left the phase, in r²SCAN+rVV10.", "r²SCAN+rVV10": -2.848, "r²SCAN": -2.772, "PBEsol": -2.436, "LDA": -2.749, "one-shot HSE06": -2.558, "HSE06": -2.56}, {"member": "Hf0.5Zr0.5O2", "note": "It lies on another cut of the crystal than the one that breaks the fewest bonds, on which it ended higher or left its phase. Like films may lie on either cut, and a difference between them can be mainly due to that. The bare film that its change counts from lies on another cut of the crystal, so that change includes rearranging the film from one cut to the other. The bare film that its change counts from is only metastable, 0.12 J/m² over one that has left the phase, in r²SCAN+rVV10.", "r²SCAN+rVV10": -2.917, "r²SCAN": -2.839, "PBEsol": -2.501, "LDA": -2.812, "one-shot HSE06": -2.608, "HSE06": -2.608}], "agreement": {"margin": 0.03, "all methods": {"on_each_member's_sign": {"agree": 3, "disagree": 0}, "on_each_pair's_order": {"agree": 3, "disagree": 0}}, "r²SCAN against r²SCAN+rVV10": {"on_each_member's_sign": {"agree": 3, "disagree": 0}, "on_each_pair's_order": {"agree": 3, "disagree": 0}, "mean_difference": 0.0777, "mean_absolute_difference_as_percent_of_the_mean_size": 2.7, "mean_absolute_difference_in_changes_between_members_as_percent_of_their_mean_size": 2.0}, "PBEsol against r²SCAN+rVV10": {"on_each_member's_sign": {"agree": 3, "disagree": 0}, "on_each_pair's_order": {"agree": 3, "disagree": 0}, "mean_difference": 0.417, "mean_absolute_difference_as_percent_of_the_mean_size": 14.3, "mean_absolute_difference_in_changes_between_members_as_percent_of_their_mean_size": 7.3}, "LDA against r²SCAN+rVV10": {"on_each_member's_sign": {"agree": 3, "disagree": 0}, "on_each_pair's_order": {"agree": 3, "disagree": 0}, "mean_difference": 0.105, "mean_absolute_difference_as_percent_of_the_mean_size": 3.6, "mean_absolute_difference_in_changes_between_members_as_percent_of_their_mean_size": 7.9}, "one-shot HSE06 against r²SCAN+rVV10": {"on_each_member's_sign": {"agree": 3, "disagree": 0}, "on_each_pair's_order": {"agree": 3, "disagree": 0}, "mean_difference": 0.309, "mean_absolute_difference_as_percent_of_the_mean_size": 10.6, "mean_absolute_difference_in_changes_between_members_as_percent_of_their_mean_size": 25.8}, "HSE06 against r²SCAN+rVV10": {"on_each_member's_sign": {"agree": 3, "disagree": 0}, "on_each_pair's_order": {"agree": 3, "disagree": 0}, "mean_difference": 0.31, "mean_absolute_difference_as_percent_of_the_mean_size": 10.6, "mean_absolute_difference_in_changes_between_members_as_percent_of_their_mean_size": 29.1}}}, {"quantity": "the mean surface stress, in N/m", "methods_and_checks": ["Single points, in VASP unless another code is named, on r²SCAN+rVV10 structures that the learned potential PET-MAD searched, at 0 K with static nuclei. One-shot HSE06 is HSE06's energy and levels on r²SCAN+rVV10's orbitals, without self-consistency. It hasn't been checked against measurements. A search with twice the effort, from another seed, found a lower form, by over 0.02 J/m², in 3 of 34 films with an ending or moved ions that keep their phase. The largest gain was 0.09 J/m², or 8% of their mean surface energy. The records give the forms so found, but a film with no such start may have missed as much."], "members": [{"member": "HfO2", "note": "It lies on another cut of the crystal than the one that breaks the fewest bonds, on which it ended higher or left its phase. Like films may lie on either cut, and a difference between them can be mainly due to that. The bare film that its change counts from lies on another cut of the crystal, so that change includes rearranging the film from one cut to the other. The bare film that its change counts from is only metastable, 0.14 J/m² over one that has left the phase, in r²SCAN+rVV10.", "r²SCAN+rVV10": 0.58}, {"member": "ZrO2", "note": "It lies on another cut of the crystal than the one that breaks the fewest bonds, on which it ended higher or left its phase. Like films may lie on either cut, and a difference between them can be mainly due to that. The bare film that its change counts from lies on another cut of the crystal, so that change includes rearranging the film from one cut to the other. The bare film that its change counts from is only metastable, 0.12 J/m² over one that has left the phase, in r²SCAN+rVV10.", "r²SCAN+rVV10": 0.63}, {"member": "Hf0.5Zr0.5O2", "note": "It lies on another cut of the crystal than the one that breaks the fewest bonds, on which it ended higher or left its phase. Like films may lie on either cut, and a difference between them can be mainly due to that. The bare film that its change counts from lies on another cut of the crystal, so that change includes rearranging the film from one cut to the other. The bare film that its change counts from is only metastable, 0.12 J/m² over one that has left the phase, in r²SCAN+rVV10.", "r²SCAN+rVV10": 0.6}]}, {"quantity": "the polar shift in the film's middle, as a percentage of the crystal's", "methods_and_checks": ["Single points, in VASP unless another code is named, on r²SCAN+rVV10 structures that the learned potential PET-MAD searched, at 0 K with static nuclei. One-shot HSE06 is HSE06's energy and levels on r²SCAN+rVV10's orbitals, without self-consistency. It hasn't been checked against measurements. A search with twice the effort, from another seed, found a lower form, by over 0.02 J/m², in 3 of 34 films with an ending or moved ions that keep their phase. The largest gain was 0.09 J/m², or 8% of their mean surface energy. The records give the forms so found, but a film with no such start may have missed as much."], "members": [{"member": "HfO2", "note": "It lies on another cut of the crystal than the one that breaks the fewest bonds, on which it ended higher or left its phase. Like films may lie on either cut, and a difference between them can be mainly due to that. The bare film that its change counts from lies on another cut of the crystal, so that change includes rearranging the film from one cut to the other. The bare film that its change counts from is only metastable, 0.14 J/m² over one that has left the phase, in r²SCAN+rVV10.", "r²SCAN+rVV10": 99.0}, {"member": "ZrO2", "note": "It lies on another cut of the crystal than the one that breaks the fewest bonds, on which it ended higher or left its phase. Like films may lie on either cut, and a difference between them can be mainly due to that. The bare film that its change counts from lies on another cut of the crystal, so that change includes rearranging the film from one cut to the other. The bare film that its change counts from is only metastable, 0.12 J/m² over one that has left the phase, in r²SCAN+rVV10.", "r²SCAN+rVV10": 98.0}, {"member": "Hf0.5Zr0.5O2", "note": "It lies on another cut of the crystal than the one that breaks the fewest bonds, on which it ended higher or left its phase. Like films may lie on either cut, and a difference between them can be mainly due to that. The bare film that its change counts from lies on another cut of the crystal, so that change includes rearranging the film from one cut to the other. The bare film that its change counts from is only metastable, 0.12 J/m² over one that has left the phase, in r²SCAN+rVV10.", "r²SCAN+rVV10": 99.0}]}]}